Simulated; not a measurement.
{"formula": "Ca6Si6O17(OH)2", "space_group": "P-1", "property": "spin–orbit splittings at the band edges", "method": {"name": "r²SCAN with spin–orbit coupling", "program": "dft", "known_error": "In our tests on 11 semiconductors with no atom heavier than tellurium, r²SCAN's split-off energies were typically 5% under the measured ones (in Carrier and Wei, arXiv:cond-mat/0403409), while its gaps are usually too narrow, and its spin splittings have had only one test against measurement (Sakano et al., arXiv:1205.3005)."}, "notes": ["The bands, and so the gap, were made self-consistent with spin–orbit coupling, with no atom moved.", "The crystal has an inversion, which with time reversal keeps every level twofold, so no band's spins are split.", "The remaining notes are on the crystal's structure and ground state.", "The gap in r²SCAN is typically 20 to 30% too narrow, by our tests."], "values": {"r²SCAN_gap_without_the_coupling_eV": 5.12, "r²SCAN_gap_with_the_coupling_eV": 5.12, "valence_top_at": "Γ", "conduction_bottom_at": "Γ", "valence_spin_splitting_meV": 0, "valence_spin_splitting_coefficient_α_eV_Å": 0, "conduction_spin_splitting_meV": 0, "conduction_spin_splitting_coefficient_α_eV_Å": 0}, "structure": {"cell": {"a": 7.036, "b": 7.362, "c": 8.705, "alpha": 102.19, "beta": 90.49, "gamma": 90.06}, "sites": [["Ca", "1a", 0, 0, 0], ["Ca", "1c", 0, 0.5, 0], ["Ca", "2i", 0.1539, 0.343, 0.3583], ["Ca", "2i", 0.1565, 0.8387, 0.3661], ["H", "2i", 0.3606, 0.5497, 0.1878], ["Si", "2i", 0.2678, 0.2174, 0.7111], ["Si", "2i", 0.2691, 0.6377, 0.712], ["Si", "2i", 0.4452, 0.0451, 0.1825], ["O", "1d", 0.5, 0, 0], ["O", "2i", 0.1165, 0.7132, 0.8466], ["O", "2i", 0.117, 0.2094, 0.8467], ["O", "2i", 0.1681, 0.1394, 0.5421], ["O", "2i", 0.1693, 0.6327, 0.5434], ["O", "2i", 0.2209, 0.0495, 0.2036], ["O", "2i", 0.2245, 0.5526, 0.2007], ["O", "2i", 0.3441, 0.43, 0.7212], ["O", "2i", 0.4702, 0.11, 0.7277], ["O", "2i", 0.4717, 0.7531, 0.7294]], "relaxed_in": "r²SCAN", "starting_structure": "a calculated one from the Materials Project"}, "ground_state": {"method": "r²SCAN", "program": "dft", "energy_above_hull_meV_per_atom": 4, "magnetic_order": "none"}, "notes_on_the_results": {"notes": ["Without the coupling, neither edge is a threefold level that lies clear of the other bands, so no split-off energy is given."]}, "run_times": {"this_property": ["r²SCAN+SOC single point with band energies (33 atoms, 24 k-points, with a search for the band edges over many further k-points): 15 s on 16 vCPUs (AMD EPYC)."]}}